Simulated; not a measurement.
{"formula": "Cs2PdRh2S4", "space_group": "Fmmm", "property": "effective masses", "method": {"name": "r²SCAN+rVV10 without spin–orbit coupling or phonons, as the bare bands' conductivity masses, averaged over each edge's carriers at 300 K", "program": "The DFT code and BoltzTraP2 26.3.1", "known_error": "We have no test on magnets, whose masses depend strongly on the functional."}, "notes": ["A carrier's mass is the harmonic mean over directions.", "The distance to the next band is the least at one k-point, among the states within 0.1 eV of the edge.", "The moments are held in their order, which a real crystal may have lost at 300 K. Another order, even of nearly the same energy, can halve or double a heavy mass.", "Values are capped at 50 mₑ. A heavier mass is only rough, and the interpolation's noise can make it far too light.", "The remaining notes are on the crystal's structure and ground state.", "r²SCAN+rVV10 can choose the wrong magnetic order, or give one to a crystal that really has none."], "caution": "Some of these results are doubtful; see the notes after them.", "values": {"electron_mass_mₑ": 2.1, "electron_masses_by_direction_mₑ": {"along a": 0.71, "along b": 29, "along c": "over 50"}, "electron_density_of_states_mass_mₑ": 6.9, "effective_density_of_conduction_states_at_300_K_per_cm3": 4.5e+20, "distance_to_the_next_conduction_band_of_its_spin_eV": 0.02, "hole_mass_mₑ": 2.2, "hole_masses_by_direction_mₑ": {"along a": 1.1, "along b": 2.0, "along c": "over 50"}, "hole_density_of_states_mass_mₑ": 4.2, "effective_density_of_valence_states_at_300_K_per_cm3": 2.1e+20, "distance_to_the_next_valence_band_of_its_spin_eV": 0.02}, "structure": {"cell": {"a": 6.044, "b": 10.585, "c": 14.293}, "sites": [["Cs", "8i", 0, 0, 0.3379], ["Pd", "4a", 0, 0, 0], ["Rh", "8e", 0.25, 0.25, 0], ["S", "16m", 0, 0.1674, 0.1085]], "relaxed_in": "r²SCAN+rVV10", "starting_structure": "a calculated one from the Open Quantum Materials Database"}, "ground_state": {"method": "r²SCAN+rVV10", "program": "dft", "energy_above_hull_meV_per_atom": 28, "magnetic_order": "antiferromagnetic", "kind_of_order_is_decided_in_this_method": false}, "notes_on_the_results": {"notes": ["Electrons: 0.71 mₑ along a, 29.1 along b and 3200 along c, with a harmonic mean of 2.09. Their density-of-states mass, with all bands and valleys, is 6.89 mₑ. At the edge's own wavevector, the next band of its spin lies 0.09 eV higher. Among the states within 0.1 eV of the edge, that vertical distance falls to about 0.02 eV.", "Holes: 1.14 mₑ along a, 2.00 along b and 620 along c, with a harmonic mean of 2.17. Their density-of-states mass, with all bands and valleys, is 4.19 mₑ. At the edge's own wavevector, the next band of its spin lies 0.45 eV lower. Among the states within 0.1 eV of the edge, that vertical distance falls to about 0.02 eV.", "The gap of these bands, 0.23 eV, is well under HSE06's, 1.26, but HSE06 can overstate the gaps of such compounds, so either may be the nearer.", "The real crystal may be a metal, without these band edges.", "The magnetic cell is twice as large as the crystal's primitive cell. That folds the bands, so the next band can be the same one, brought from another wavevector.", "The remaining notes are on the crystal's structure and ground state.", "The magnetic order is undecided, since the lowest states are too close to rank with confidence.", "Calculated moments can open a gap as narrow as this crystal's in one that is really a metal, as r²SCAN's do in TaSe₂, though a real gap may also be wider.", "The ground state leaves out spin–orbit coupling, which is strong on Rh, and can change or remove the moments, and with them the order and any gap."]}, "run_times": {"this_property": ["r²SCAN+rVV10 single point with band energies, 6 runs (18 atoms, 108 k-points, spin-polarised): from 11 s (bands at 2 k-points) to 1.8 min (bands at 320 k-points) on 16 vCPUs, summing to 5.9 min.", "BoltzTraP2, band interpolation and Boltzmann transport (18 atoms, 10 bands, 466 irreducible k-points): 4 s on 4 vCPUs (AMD EPYC).", "Together these used 95 vCPU-minutes."]}}